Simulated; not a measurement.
{"formula": "K2LiVBr6", "space_group": "C2/m", "property": "band gap", "method": {"name": "HSE06, without phonons or spin–orbit coupling", "program": "dft", "known_error": "In our tests on 44 magnetic insulators of 3d metals, HSE06 missed the measured gap, mostly an edge of absorption, by 0.7 eV on average, and was usually too wide."}, "notes": ["Whether the gap is direct is judged in the zone of the magnetic cell, which is twice as large as the crystal's primitive cell and folds its bands.", "Excitations within a partly filled d shell can absorb light far below this gap.", "The remaining notes are on the crystal's structure and ground state.", "r²SCAN+U+rVV10 can choose the wrong magnetic order, or give one to a crystal that really has none.", "With a U, an order of the d orbitals can distort a crystal far more than it really does."], "values": {"band_gap_eV": 2.75, "gap_type": "indirect, but nearly direct", "least_direct_gap_eV": 2.76, "sizes_of_the_largest_moments_within_atomic_spheres_μB": {"V": 1.83}}, "structure": {"cell": {"a": 12.354, "b": 7.257, "c": 6.465, "beta": 100.97}, "sites": [["K", "4i", 0.3319, 0, 0.2686], ["Li", "2a", 0, 0, 0], ["V", "2c", 0, 0, 0.5], ["Br", "4i", 0.1684, 0, 0.8029], ["Br", "8j", 0.0854, 0.2453, 0.3004]], "relaxed_in": "r²SCAN+U+rVV10 (U = 1 eV on V)", "starting_structure": "a calculated one, made by putting other elements into a structure from the Materials Project or the Crystallography Open Database and relaxing it with the learned potential PET-OMat"}, "ground_state": {"method": "r²SCAN+U+rVV10", "program": "dft", "energy_above_hull_meV_per_atom": 0, "band_gap_eV": 1.49, "magnetic_order": "antiferromagnetic"}, "notes_on_the_results": {"notes": ["The remaining notes are on the crystal's structure and ground state.", "The crystal's relaxation began in space group P-3m1 with 10 atoms in the primitive cell, and didn't keep that symmetry."]}, "run_times": {"this_property": ["HSE06 single point with band energies (20 atoms, 18 k-points, bands at 4 k-points, spin-polarised): 37 s on 32 vCPUs (AMD EPYC)."]}}